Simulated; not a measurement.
{"formula": "ScMgInGa", "space_group": "Pmmm", "property": "orbital make-up of the electronic states", "method": {"name": "r²SCAN, with Löwdin's projections of the states", "program": "our DFT code", "known_error": "In our tests on 61 crystals, our DFT code and VASP agreed within 0.05 eV on a centre and 1 point on a share nine times in ten, but another choice of orbitals often changes a share by 10 to 60% of itself, and typically moves a centre by 0.1 eV, or by 0.3 for an early metal's d and 0.7 for a metal's p."}, "notes": ["Our DFT code projects the states on free atoms' orbitals, made orthogonal by Löwdin's method, and our own script averages over energy, so counts and shares are approximate.", "A shell's centre is the mean energy of the middle 80% of its filled states, over all its element's atoms, and its marks are the means around their 10% and 90% points. Its count includes its share of the bonds, so a formally empty shell has one too.", "Energies are from the Fermi level, and states are counted down to −17 eV. A shell may have gaps between its marks, so its centre is a mean and needn't be a level. Weight in a distant band can pull a mark far out, and the centre too.", "Densities of states are of both spins, and are converged to about 5%, except beside narrow peaks and in dips. Those at the Fermi level are averaged over about 0.1 eV, so beside a steep edge they take in its tail.", "The rest of the states lies in shells that aren't named, such as most elements' outer s, or in no orbital, as between the atoms. Most metals' empty p shells aren't projected on, so their neighbours' counts and shares take in part of that weight.", "The d shell of Sc is wide enough to take in part of the neighbours' states, so its weight in the filled states and at the Fermi level can be too high.", "These states are calculated without spin–orbit coupling, which would split In 5p."], "values": {"filled_shells": {"Sc 3d": {"electrons_per_atom": 2.1, "centre_eV": -1.59, "lower_mark_eV": -4.9, "upper_mark_eV": -0.3}, "In 5s": {"electrons_per_atom": 1.2, "centre_eV": -5.9, "lower_mark_eV": -8.6, "upper_mark_eV": -2.4}, "In 5p": {"electrons_per_atom": 2.6, "centre_eV": -2.94, "lower_mark_eV": -7.1, "upper_mark_eV": -0.8}, "Ga 4s": {"electrons_per_atom": 1.3, "centre_eV": -6.26, "lower_mark_eV": -8.7, "upper_mark_eV": -2.6}, "Ga 4p": {"electrons_per_atom": 2.6, "centre_eV": -2.68, "lower_mark_eV": -6.5, "upper_mark_eV": -0.7}}, "states_at_the_fermi_level_per_eV_per_atom": 0.3, "mean_states_per_eV_per_atom_in_ranges_from_the_fermi_level": {"−1.5 to 0 eV": 0.49, "−0.3 to 0 eV": 0.3, "0 to 0.3 eV": 0.3, "0 to 1.5 eV": 0.45}, "shares_at_the_fermi_level_percent": {"Sc 3d": 52, "In 5p": 17, "Ga 4p": 16, "In 5s": 2, "Ga 4s": 2, "the rest": 11}, "states_at_the_fermi_level_per_eV_per_atom_of_its_element": {"Sc 3d": 0.62, "In 5s": 0.03, "In 5p": 0.21, "Ga 4s": 0.029, "Ga 4p": 0.19}}, "structure": {"cell": {"a": 4.202, "b": 4.315, "c": 4.394}, "sites": [["Sc", "1a", 0, 0, 0], ["Mg", "1g", 0, 0.5, 0.5], ["In", "1d", 0.5, 0, 0.5], ["Ga", "1f", 0.5, 0.5, 0]], "relaxed_in": "r²SCAN", "starting_structure": "a calculated one from the Alexandria database"}, "ground_state": {"method": "r²SCAN", "program": "our DFT code", "energy_above_hull_meV_per_atom": 23, "magnetic_order": "none"}, "notes_on_the_results": {"notes": ["Within 1.5 eV of the Fermi level the density of states, per eV and atom and averaged over about 0.1 eV, is highest (0.82) at the upper end of that range. Within 1.5 eV of the Fermi level it is lowest (0.29) at +0.05 eV."]}, "run_times": {"this_property": ["Our DFT code, r²SCAN single point with density of states (4 atoms, 576 k-points, 3,600-point k-mesh for the density of states): 34 s on 4 vCPUs (AMD EPYC)."]}}